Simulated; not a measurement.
{"formula": "MgGa8", "space_group": "I4/mmm", "property": "optical response and colour of a metal", "method": {"name": "r²SCAN", "program": "dft", "known_error": "In our tests on 21 metals, its reflectance near 633 nm missed the measured one by 4 percentage points in the median, but by 19 to 28 in copper, TiN and AuAl₂, and in an earlier test by 38 in VN."}, "notes": ["The spectrum is that of independent particles, without local fields or spin–orbit coupling. The free electrons' damping isn't calculated, but taken as 0.1 eV. The transitions between bands are smeared by 0.1 eV, and their lifetimes, which would smooth peaks and dips, are left out.", "A reflectance is a flat surface's at normal incidence, and the colour is that of its mirror reflection in daylight. They and ε are means over polarisations. The film is free-standing and has that mean ε, and the sunlight is AM1.5G. The sphere is far smaller than the wavelength, and a value for a range is a mean over photon energy.", "The lowest plasmon is taken as the first energy at which ε₁ rises through zero with an ε₂ under 2, or under 5 if that zero is sharp. The strongest peak of energy loss can lie far higher. Over 8 eV ε₁ often grazes zero, so the plasmon can be many eV wide, and another zero could have counted. Its energy hasn't been tested against measurement."], "caution": "The crystal's structure or ground state is in some doubt; see the notes after the results.", "structure": {"cell": {"a": 8.966, "c": 4.011}, "sites": [["Mg", "2a", 0, 0, 0], ["Ga", "8h", 0.3302, 0.3302, 0], ["Ga", "8i", 0.3343, 0, 0]], "relaxed_in": "r²SCAN", "starting_structure": "a calculated one from the Alexandria database"}, "values": {"unscreened_plasma_energy_of_free_electrons_eV": 9.26, "polarisation_of_plasmon_and_onset": "none, as they are those of the mean ε", "lowest_plasmon_eV": 13.65, "interband_onset_eV": null, "reflectance_percent": {"450 nm": 92, "550 nm": 92, "633 nm": 91, "650 nm": 91}, "permittivity_at_633_nm": {"ε1": -58, "ε2": 22}, "interband_ε2": {"0.5 eV": 313, "0.75 eV": 179, "1 eV": 97, "1.25 eV": 61, "1.5 eV": 46, "2 eV": 19, "3 eV": 5.4, "5 eV": 1.1}, "plasmonic_quality_−ε1/ε2_at_633_nm": 2.7, "colour_CIELAB": {"L*": 97, "a*": 0, "b*": 0, "C*": 0}, "sunlight_absorbed_by_an_opaque_piece_percent": 9, "daylight_through_a_10_nm_film_percent": 8, "width_of_hyperbolic_range_eV": 0.0, "absorption_of_a_small_sphere_in_water_um2_per_um3": {"400 to 700 nm": 2.3, "700 to 1350 nm": 0.69}, "mean_interband_ε2_from_800_to_2500_nm": 124}, "ground_state": {"method": "r²SCAN", "program": "dft", "energy_above_hull_meV_per_atom": 119, "magnetic_order": "none"}, "notes_on_the_results": {"notes": ["With the transitions between bands, the lowest plasmon lies at 13.65 eV, where the mean ε₁ rises through zero and ε₂, with the free electrons' part, is 0.05.", "The mean ε₂ of the transitions between bands is already over 1 at 0.3 eV, the lowest energy that is looked at, so no onset is given. A clear window, in which it stays under 1 just above the plasmon, is looked for only where the plasmon lies under 5 eV.", "The absorption of a small sphere of it in water has no strong, clear peak between 0.5 and 5 eV, but rises to 23 μm² per μm³ by 5 eV. The sphere's plasmon needs ε₁ near −3.5 and a small ε₂.", "The remaining notes are on the crystal's structure and ground state.", "The crystal's relaxation moved far from the starting structure."]}, "run_times": {"this_property": ["r²SCAN single point with independent-particle optics (9 atoms, 375 k-points, 108 bands, k·p interpolation between the k-points): 1.8 min on 4 vCPUs (AMD EPYC)."]}}